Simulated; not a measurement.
{"formula": "NaLuCl4", "space_group": "Pbcn", "property": "infrared spectrum", "method": {"name": "r²SCAN+rVV10, from the harmonic vibrations at Γ and the Born charges, with the response to a field in r²SCAN", "program": "dft", "known_error": "In our tests of r²SCAN on 200 measured infrared and Raman lines of 41 crystals, half of the frequencies were within 1.6% and nine in ten within 7%, soft ones worst, but no intensity was compared with a measurement."}, "notes": ["By symmetry, the optical modes are 8Ag + 10B1g + 8B2g + 10B3g, seen in Raman spectra alone; 9B1u + 7B2u + 9B3u, seen in infrared spectra alone; and 8Au, seen in neither.", "Only a few kinds of bond are examined in naming a mode's motion, so it may also stretch others.", "The lines are at their harmonic, transverse frequencies. Stability away from Γ wasn't calculated. Intensities are areas, averaged over directions and for a mole of the formula as it's written. A relative one has the largest as 100, and is null where symmetry forbids the line. Brackets give the direction of the field that is absorbed. Only the main shares of the kinetic energy are given.", "The remaining notes are on the crystal's structure and ground state.", "The gap of a halide in r²SCAN+rVV10 is typically 25 to 35% too narrow, by our tests."], "structure": {"cell": {"a": 6.1, "b": 15.686, "c": 6.531}, "sites": [["Na", "4c", 0, 0.181, 0.25], ["Lu", "4c", 0, 0.4271, 0.25], ["Cl", "8d", 0.2371, 0.4495, 0.5766], ["Cl", "8d", 0.2437, 0.3162, 0.0969]], "relaxed_in": "r²SCAN+rVV10", "starting_structure": "a calculated one from the Materials Project"}, "values": {"infrared_active_lines": 25, "strongest_line_cm-1": 182, "its_intensity_km_per_mol": 153, "total_intensity_km_per_mol": 855, "highest_polar_longitudinal_frequency_cm-1": 305, "lines": [{"frequency_cm-1": 25, "symmetry": "B1u (∥ c)", "relative_intensity": 0, "raman_active": false, "kinetic_energy": "Lu 55%, Cl 43%"}, {"frequency_cm-1": 27, "symmetry": "B3u (∥ a)", "relative_intensity": 0, "raman_active": false, "kinetic_energy": "Lu 62%, Cl 35%"}, {"frequency_cm-1": 39, "symmetry": "B3g", "relative_intensity": null, "raman_active": true, "kinetic_energy": "Lu 54%, Cl 42%"}, {"frequency_cm-1": 46, "symmetry": "B1g", "relative_intensity": null, "raman_active": true, "kinetic_energy": "Lu 54%, Cl 40%"}, {"frequency_cm-1": 48, "symmetry": "Au", "relative_intensity": null, "raman_active": false, "kinetic_energy": "Lu 64%, Cl 36%"}, {"frequency_cm-1": 57, "symmetry": "B1g", "relative_intensity": null, "raman_active": true, "kinetic_energy": "Cl 72%, Lu 17%"}, {"frequency_cm-1": 58, "symmetry": "B3u (∥ a)", "relative_intensity": 10, "raman_active": false, "kinetic_energy": "Cl 71%, Na 25%"}, {"frequency_cm-1": 64, "symmetry": "B1g", "relative_intensity": null, "raman_active": true, "kinetic_energy": "Cl 45%, Lu 29%, Na 27%"}, {"frequency_cm-1": 65, "symmetry": "B1u (∥ c)", "relative_intensity": 4, "raman_active": false, "kinetic_energy": "Cl 78%"}, {"frequency_cm-1": 67, "symmetry": "Ag", "relative_intensity": null, "raman_active": true, "kinetic_energy": "Lu 60%, Cl 28%"}, {"frequency_cm-1": 73, "symmetry": "B3g", "relative_intensity": null, "raman_active": true, "kinetic_energy": "Cl 53%, Lu 35%"}, {"frequency_cm-1": 76, "symmetry": "B3g", "relative_intensity": null, "raman_active": true, "kinetic_energy": "Cl 63%, Na 34%"}, {"frequency_cm-1": 77, "symmetry": "Ag", "relative_intensity": null, "raman_active": true, "kinetic_energy": "Cl 97%"}, {"frequency_cm-1": 79, "symmetry": "B1u (∥ c)", "relative_intensity": 2, "raman_active": false, "kinetic_energy": "Cl 63%, Na 29%"}, {"frequency_cm-1": 80, "symmetry": "Au", "relative_intensity": null, "raman_active": false, "kinetic_energy": "Cl 97%"}, {"frequency_cm-1": 80, "symmetry": "B2g", "relative_intensity": null, "raman_active": true, "kinetic_energy": "Lu 69%, Cl 29%"}, {"frequency_cm-1": 87, "symmetry": "B3u (∥ a)", "relative_intensity": 5, "raman_active": false, "kinetic_energy": "Cl 88%"}, {"frequency_cm-1": 92, "symmetry": "B1u (∥ c)", "relative_intensity": 19, "raman_active": false, "kinetic_energy": "Cl 69%, Lu 25%"}, {"frequency_cm-1": 92, "symmetry": "B2g", "relative_intensity": null, "raman_active": true, "kinetic_energy": "Cl 99%"}, {"frequency_cm-1": 96, "symmetry": "B2u (∥ b)", "relative_intensity": 0, "raman_active": false, "kinetic_energy": "Cl 99%"}, {"frequency_cm-1": 97, "symmetry": "B1g", "relative_intensity": null, "raman_active": true, "kinetic_energy": "Cl 79%, Lu 20%"}, {"frequency_cm-1": 98, "symmetry": "B3g", "relative_intensity": null, "raman_active": true, "kinetic_energy": "Cl 94%"}, {"frequency_cm-1": 99, "symmetry": "B3g", "relative_intensity": null, "raman_active": true, "kinetic_energy": "Lu 64%, Cl 28%"}, {"frequency_cm-1": 108, "symmetry": "B3u (∥ a)", "relative_intensity": 0, "raman_active": false, "kinetic_energy": "Cl 71%, Lu 20%"}, {"frequency_cm-1": 113, "symmetry": "Ag", "relative_intensity": null, "raman_active": true, "kinetic_energy": "Cl 93%"}, {"frequency_cm-1": 115, "symmetry": "B2g", "relative_intensity": null, "raman_active": true, "kinetic_energy": "Cl 92%"}, {"frequency_cm-1": 119, "symmetry": "B2u (∥ b)", "relative_intensity": 13, "raman_active": false, "kinetic_energy": "Cl 84%, Lu 16%"}, {"frequency_cm-1": 122, "symmetry": "Au", "relative_intensity": null, "raman_active": false, "kinetic_energy": "Cl 90%"}, {"frequency_cm-1": 122, "symmetry": "B1g", "relative_intensity": null, "raman_active": true, "kinetic_energy": "Cl 51%, Lu 44%"}, {"frequency_cm-1": 135, "symmetry": "B2g", "relative_intensity": null, "raman_active": true, "kinetic_energy": "Cl 57%, Na 31%"}, {"frequency_cm-1": 139, "symmetry": "Au", "relative_intensity": null, "raman_active": false, "kinetic_energy": "Cl 57%, Na 40%"}, {"frequency_cm-1": 144, "symmetry": "B2u (∥ b)", "relative_intensity": 1, "raman_active": false, "kinetic_energy": "Cl 57%, Na 33%"}, {"frequency_cm-1": 150, "symmetry": "B3u (∥ a)", "relative_intensity": 4, "raman_active": false, "kinetic_energy": "Na 85%"}, {"frequency_cm-1": 154, "symmetry": "Ag", "relative_intensity": null, "raman_active": true, "kinetic_energy": "Cl 67%, Na 19%"}, {"frequency_cm-1": 154, "symmetry": "B1g", "relative_intensity": null, "raman_active": true, "kinetic_energy": "Na 80%, Cl 16%"}, {"frequency_cm-1": 161, "symmetry": "B1u (∥ c)", "relative_intensity": 13, "raman_active": false, "kinetic_energy": "Na 66%, Cl 30%"}, {"frequency_cm-1": 161, "symmetry": "B3g", "relative_intensity": null, "raman_active": true, "kinetic_energy": "Na 66%, Cl 23%"}, {"frequency_cm-1": 173, "symmetry": "B1u (∥ c)", "relative_intensity": 54, "raman_active": false, "kinetic_energy": "Na 64%, Cl 36%"}, {"frequency_cm-1": 177, "symmetry": "B3u (∥ a)", "relative_intensity": 26, "raman_active": false, "kinetic_energy": "Na 63%, Cl 36%"}, {"frequency_cm-1": 178, "symmetry": "Ag", "relative_intensity": null, "raman_active": true, "kinetic_energy": "Na 66%, Cl 34%"}, {"frequency_cm-1": 178, "symmetry": "B3g", "relative_intensity": null, "raman_active": true, "kinetic_energy": "Na 67%, Cl 32%"}, {"frequency_cm-1": 178, "symmetry": "Au", "relative_intensity": null, "raman_active": false, "kinetic_energy": "Cl 55%, Na 43%"}, {"frequency_cm-1": 179, "symmetry": "B1g", "relative_intensity": null, "raman_active": true, "kinetic_energy": "Na 69%, Cl 29%"}, {"frequency_cm-1": 182, "symmetry": "B2u (∥ b)", "relative_intensity": 100, "raman_active": false, "kinetic_energy": "Na 57%, Cl 42%"}, {"frequency_cm-1": 195, "symmetry": "B3u (∥ a)", "relative_intensity": 3, "raman_active": false, "kinetic_energy": "Cl 84%", "motion": "stretches Lu–Cl"}, {"frequency_cm-1": 198, "symmetry": "B1u (∥ c)", "relative_intensity": 15, "raman_active": false, "kinetic_energy": "Cl 82%", "motion": "stretches Lu–Cl"}, {"frequency_cm-1": 200, "symmetry": "B2g", "relative_intensity": null, "raman_active": true, "kinetic_energy": "Cl 87%", "motion": "stretches Lu–Cl"}, {"frequency_cm-1": 204, "symmetry": "Ag", "relative_intensity": null, "raman_active": true, "kinetic_energy": "Cl 99%", "motion": "stretches Lu–Cl"}, {"frequency_cm-1": 205, "symmetry": "B1g", "relative_intensity": null, "raman_active": true, "kinetic_energy": "Cl 95%", "motion": "stretches Lu–Cl"}, {"frequency_cm-1": 205, "symmetry": "B3g", "relative_intensity": null, "raman_active": true, "kinetic_energy": "Cl 93%", "motion": "stretches Lu–Cl"}, {"frequency_cm-1": 212, "symmetry": "B2u (∥ b)", "relative_intensity": 22, "raman_active": false, "kinetic_energy": "Cl 92%", "motion": "stretches Lu–Cl"}, {"frequency_cm-1": 214, "symmetry": "B2g", "relative_intensity": null, "raman_active": true, "kinetic_energy": "Cl 57%, Na 43%"}, {"frequency_cm-1": 221, "symmetry": "Au", "relative_intensity": null, "raman_active": false, "kinetic_energy": "Cl 92%", "motion": "stretches Lu–Cl"}, {"frequency_cm-1": 221, "symmetry": "B1u (∥ c)", "relative_intensity": 70, "raman_active": false, "kinetic_energy": "Cl 74%, Lu 24%", "motion": "stretches Lu–Cl"}, {"frequency_cm-1": 221, "symmetry": "B3u (∥ a)", "relative_intensity": 37, "raman_active": false, "kinetic_energy": "Cl 74%, Lu 25%", "motion": "stretches Lu–Cl"}, {"frequency_cm-1": 244, "symmetry": "B2u (∥ b)", "relative_intensity": 35, "raman_active": false, "kinetic_energy": "Cl 88%", "motion": "stretches Lu–Cl"}, {"frequency_cm-1": 249, "symmetry": "Ag", "relative_intensity": null, "raman_active": true, "kinetic_energy": "Cl 94%", "motion": "stretches Lu–Cl"}, {"frequency_cm-1": 249, "symmetry": "B3g", "relative_intensity": null, "raman_active": true, "kinetic_energy": "Cl 90%", "motion": "stretches Lu–Cl"}, {"frequency_cm-1": 250, "symmetry": "B2g", "relative_intensity": null, "raman_active": true, "kinetic_energy": "Cl 93%", "motion": "stretches Lu–Cl"}, {"frequency_cm-1": 250, "symmetry": "B1g", "relative_intensity": null, "raman_active": true, "kinetic_energy": "Cl 90%", "motion": "stretches Lu–Cl"}, {"frequency_cm-1": 262, "symmetry": "Au", "relative_intensity": null, "raman_active": false, "kinetic_energy": "Cl 90%", "motion": "stretches Lu–Cl"}, {"frequency_cm-1": 267, "symmetry": "B1g", "relative_intensity": null, "raman_active": true, "kinetic_energy": "Cl 84%", "motion": "stretches Lu–Cl"}, {"frequency_cm-1": 267, "symmetry": "B3u (∥ a)", "relative_intensity": 70, "raman_active": false, "kinetic_energy": "Cl 86%", "motion": "stretches Lu–Cl"}, {"frequency_cm-1": 269, "symmetry": "B1u (∥ c)", "relative_intensity": 30, "raman_active": false, "kinetic_energy": "Cl 82%, Lu 16%", "motion": "stretches Lu–Cl"}, {"frequency_cm-1": 271, "symmetry": "B3g", "relative_intensity": null, "raman_active": true, "kinetic_energy": "Cl 83%, Lu 16%", "motion": "stretches Lu–Cl"}, {"frequency_cm-1": 285, "symmetry": "B2u (∥ b)", "relative_intensity": 27, "raman_active": false, "kinetic_energy": "Cl 96%", "motion": "stretches Lu–Cl"}, {"frequency_cm-1": 296, "symmetry": "Ag", "relative_intensity": null, "raman_active": true, "kinetic_energy": "Cl 89%", "motion": "stretches Lu–Cl"}, {"frequency_cm-1": 301, "symmetry": "B2g", "relative_intensity": null, "raman_active": true, "kinetic_energy": "Cl 87%", "motion": "stretches Lu–Cl"}, {"frequency_cm-1": 301, "symmetry": "Au", "relative_intensity": null, "raman_active": false, "kinetic_energy": "Cl 83%, Lu 16%", "motion": "stretches Lu–Cl"}]}, "ground_state": {"method": "r²SCAN+rVV10", "program": "dft", "energy_above_hull_meV_per_atom": 0, "magnetic_order": "none"}, "notes_on_the_results": {"notes": ["The Born charges, as means over directions and each element's atoms, are 1.18 for Na, 3.28 for Lu and −1.12 for Cl. A line's dipole needn't follow from the mean Born charges, since their principal values run from −1.82 to −0.51 for Cl."]}, "run_times": {"this_property": ["r²SCAN+rVV10 finite-difference Γ-point phonons with their ground state (24 atoms, 18 k-points): 1.9 min on 16 vCPUs (AMD EPYC).", "r²SCAN DFPT permittivity and Born charges with their ground state (24 atoms, 18 k-points, further k-points of its own for the field's response): 22 s on 16 vCPUs (AMD EPYC).", "Together these used 35 vCPU-minutes."]}}